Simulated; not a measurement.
{"formula": "TiFe4Ni15", "space_group": "P4/mmm", "property": "orbital make-up of the electronic states", "method": {"name": "r²SCAN, with Löwdin's projections of the states", "program": "our DFT code", "known_error": "In our tests on 61 crystals, our DFT code and VASP agreed within 0.05 eV on a centre and 1 point on a share nine times in ten, but another choice of orbitals often changes a share by 10 to 60% of itself, and typically moves a centre by 0.1 eV, or by 0.3 for an early metal's d and 0.7 for a metal's p."}, "notes": ["Our DFT code projects the states on free atoms' orbitals, made orthogonal by Löwdin's method, and our own script averages over energy, so counts and shares are approximate.", "A shell's centre is the mean energy of the middle 80% of its filled states, over all its element's atoms, and its marks are the means around their 10% and 90% points. Its count includes its share of the bonds, so a formally empty shell has one too.", "Energies are from the Fermi level, and states are counted down to −12 eV, or −17 for Ti 3d. A shell may have gaps between its marks, so its centre is a mean and needn't be a level. Weight in a distant band can pull a mark far out, and the centre too.", "Densities of states are of both spins, and are converged to about 5%, except beside narrow peaks and in dips. Those at the Fermi level are averaged over about 0.1 eV, so beside a steep edge they take in its tail.", "The rest of the states lies in shells that aren't named, such as most elements' outer s, or in no orbital, as between the atoms. Most metals' empty p shells aren't projected on, so their neighbours' counts and shares take in part of that weight.", "The remaining notes are on the crystal's structure and ground state.", "r²SCAN puts the magnetic metals Cr, Fe and Co too low in energy beside many of their compounds, so one that has been made can seem unstable, most of all where that element is among its competing phases.", "r²SCAN can give a metal moments that are too large, or that the real one lacks, and can choose the wrong order."], "caution": "The crystal's structure or ground state is in some doubt; see the notes after the results.", "structure": {"cell": {"a": 3.527, "c": 17.643}, "sites": [["Ti", "1a", 0, 0, 0], ["Fe", "2g", 0, 0, 0.2029], ["Fe", "2g", 0, 0, 0.4008], ["Ni", "1c", 0.5, 0.5, 0], ["Ni", "2e", 0, 0.5, 0.5], ["Ni", "2h", 0.5, 0.5, 0.2018], ["Ni", "2h", 0.5, 0.5, 0.4007], ["Ni", "4i", 0, 0.5, 0.1032], ["Ni", "4i", 0, 0.5, 0.3015]], "relaxed_in": "r²SCAN", "starting_structure": "a calculated one from the Alexandria database"}, "values": {"filled_shells": {"Ti 3d": {"electrons_per_atom": 3.0, "centre_eV": -2.91, "lower_mark_eV": -4.9, "upper_mark_eV": -0.9}, "Fe 3d": {"electrons_per_atom": 6.6, "centre_eV": -3.86, "lower_mark_eV": -5.6, "upper_mark_eV": -1.5}, "Ni 3d": {"electrons_per_atom": 8.8, "centre_eV": -2.45, "lower_mark_eV": -4.3, "upper_mark_eV": -1.0}}, "states_at_the_fermi_level_per_eV_per_atom": 0.59, "mean_states_per_eV_per_atom_in_ranges_from_the_fermi_level": {"−1.5 to 0 eV": 1.18, "−0.3 to 0 eV": 0.52, "0 to 0.3 eV": 0.55, "0 to 1.5 eV": 0.98}, "shares_at_the_fermi_level_percent": {"Ni 3d": 77, "Fe 3d": 9, "Ti 3d": 3, "the rest": 12}, "states_at_the_fermi_level_per_eV_per_atom_of_its_element": {"Ti 3d": 0.34, "Fe 3d": 0.25, "Ni 3d": 0.61}}, "ground_state": {"method": "r²SCAN", "program": "our DFT code", "energy_above_hull_meV_per_atom": 14, "magnetic_order": "ferromagnetic", "kind_of_order_is_decided_in_this_method": false}, "notes_on_the_results": {"notes": ["Within 1.5 eV of the Fermi level the density of states, per eV and atom and averaged over about 0.1 eV, is highest (3.02) at the lower end of that range. Within 1.5 eV of the Fermi level it is lowest (0.40) at −0.50 eV.", "The remaining notes are on the crystal's structure and ground state.", "The magnetic order is undecided, since the lowest states are too close to rank with confidence."]}, "run_times": {"this_property": ["Our DFT code, r²SCAN single point with density of states (20 atoms, 300 k-points, 1,444-point k-mesh for the density of states, spin-polarised): 2.9 min on 16 vCPUs (Intel Xeon)."]}}